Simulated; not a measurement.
{"formula": "Hf(Se2O5)(SeO4)", "space_group": "Cc", "property": "band gap under pressure", "method": {"name": "r²SCAN, from cells of slightly less and more volume with the shape and atoms relaxed, at 0 K", "program": "dft", "known_error": "In our tests of r²SCAN on nine mostly stiff crystals without moments, the gap's dE/d ln V was on average 1.0 eV from the measured one and its dE/dP 7 meV per GPa, though a soft crystal's error per GPa can be many times that."}, "notes": ["The slopes leave out spin–orbit coupling, which can change them.", "The remaining notes are on the crystal's structure and ground state.", "The gap in r²SCAN is typically 20 to 30% too narrow, by our tests."], "caution": "Some of these results are doubtful; see the notes after them.", "structure": {"cell": {"a": 13.9, "b": 6.809, "c": 10.064, "beta": 119.7}, "sites": [["Hf", "4a", 0, 0.1999, 0], ["Se", "4a", 0.1212, 0.4857, 0.8126], ["Se", "4a", 0.2649, 0.0039, 0.2997], ["Se", "4a", 0.3475, 0.393, 0.7044], ["O", "4a", 0.0416, 0.4636, 0.1261], ["O", "4a", 0.049, 0.327, 0.8553], ["O", "4a", 0.1513, 0.0713, 0.1373], ["O", "4a", 0.1516, 0.3166, 0.4139], ["O", "4a", 0.2291, 0.3655, 0.8347], ["O", "4a", 0.3367, 0.1293, 0.718], ["O", "4a", 0.3434, 0.2042, 0.3321], ["O", "4a", 0.4278, 0.3781, 0.6239], ["O", "4a", 0.449, 0.4395, 0.8841]], "relaxed_in": "r²SCAN", "starting_structure": "a calculated one from the Alexandria database"}, "values": {"gap_slope_with_pressure_meV_per_GPa": null, "gap_slope_with_log_volume_eV": null, "least_direct_gap_slope_with_log_volume_eV": null, "hydrostatic_bulk_modulus_GPa": 46.9}, "ground_state": {"method": "r²SCAN", "program": "dft", "energy_above_hull_meV_per_atom": 28, "band_gap_eV": 4.31, "band_gap_with_spin_orbit_eV": 4.3, "magnetic_order": "none"}, "notes_on_the_results": {"notes": ["With 2% less and more volume (steps of 0.02 in ln V), and the shape and atoms relaxed, the pressure changes by +0.93 and −0.94 GPa, which is a bulk modulus of 46.9 GPa. Each 1% of volume changes a by 0.03%, b by 0.48% and c by 0.39%, and the angles too.", "The r²SCAN gap changes by +8 meV when squeezed and by −33 meV when stretched. Those make no single slope. The squeezed side alone gives a dE/d ln V of −0.42 eV and the stretched side −1.65, and neither counts as a result.", "The least direct gap changes by +31 meV when squeezed and by −44 meV when stretched. Those make no single slope. The squeezed side alone gives a dE/d ln V of −1.54 eV and the stretched side −2.20, and neither counts as a result."]}, "run_times": {"this_property": ["r²SCAN relaxation in a fixed cell, 9 runs (26 atoms, 108 k-points): from 35 s (5 steps) to 2.4 min (8 steps) on 16 vCPUs, summing to 9.9 min.", "r²SCAN single point with band energies, 3 runs (26 atoms, 30 k-points, bands at 47 k-points): 25 to 51 s each on 16 vCPUs, summing to 1.7 min.", "Together these used 3.1 vCPU-hours."]}}